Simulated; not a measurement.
{"formula": "W2O3(PO4)2", "space_group": "Pnma", "property": "point defect", "of": {"defect": "interstitial Cu"}, "method": {"name": "HSE06 supercell at one k-point, with the atoms held where r²SCAN left them after a search in PBEsol, and corrected for its size", "program": "VASP 6.6.1, with our DFT code for the band gap and the permittivities, and pydefect 0.10.1 for the correction", "known_error": "This sort of defect wasn't checked systematically, but donors' levels deeper than 0.1 eV were 0.3 eV from measured ones on average, and anion vacancies' 0.5 eV."}, "notes": ["Charges from +3 to −1 were calculated, in a supercell of 120 atoms whose images lie 10.2 Å apart. There, at one mean-value k-point, away from Γ, VASP relaxed eleven defect structures with PBEsol, and then, with r²SCAN, the best at each charge that the defect held. A relaxation stops, often at its first step in the second functional, once it is predicted to gain under 4 meV more in the first or 8 meV in the second, and that gain is counted. One that runs out of steps may have up to 50 meV left. The size correction (after Kumagai and Oba) uses a static permittivity of 11.0 to 12.2 by axis.", "Where Cu has a partly filled d or f shell, its levels are less sure, since its structures and spins come from semilocal functionals, and a hybrid too can misplace such a shell.", "Each charge's spin was chosen at a k-point that splits degenerate levels, and in PBEsol unless another came close there, so a higher one may be the true one. Only its likeliest places were calculated, so a lower one may have been missed. Only the nearest neighbours are listed, so longer bonds may be left out.", "In such a compound of W, HSE06's gap may be too wide as well as too narrow, and the levels' depths err with it.", "The remaining notes are on the crystal's structure and ground state.", "The gap in r²SCAN is typically 20 to 30% too narrow, by our tests."], "caution": "Some of these results are doubtful; see the notes after them.", "structure": {"cell": {"a": 15.841, "b": 6.256, "c": 8.019}, "sites": [["W", "4c", 0.0606, 0.25, 0.2356], ["W", "4c", 0.1975, 0.25, 0.597], ["P", "4c", 0.2449, 0.25, 0.003], ["P", "4c", 0.4153, 0.25, 0.5915], ["O", "4c", 0.1043, 0.25, 0.6985], ["O", "4c", 0.1525, 0.25, 0.0399], ["O", "4c", 0.157, 0.25, 0.376], ["O", "4c", 0.2617, 0.25, 0.8148], ["O", "4c", 0.3278, 0.25, 0.5176], ["O", "4c", 0.4813, 0.25, 0.453], ["O", "4c", 0.4881, 0.25, 0.1097], ["O", "8d", 0.0683, 0.5556, 0.206], ["O", "8d", 0.2095, 0.556, 0.5818]], "relaxed_in": "r²SCAN", "starting_structure": "a calculated one from the Materials Project"}, "values": {"host_band_gap_eV": 3.96, "stable_charges": [2, 1, 0], "further_charges_may_be_stable": true, "transition_levels": [{"charges": "+2/+1", "above_valence_band_eV": 2.22, "below_conduction_band_eV": 1.74}, {"charges": "+1/0", "above_valence_band_eV": null, "below_conduction_band_eV": null}]}, "ground_state": {"method": "r²SCAN", "program": "our DFT code", "energy_above_hull_meV_per_atom": 0, "magnetic_order": "none"}, "notes_on_the_results": {"notes": ["VASP then ran HSE06 on four of the defect's structures and on the perfect cell, with the atoms held. Those are the states that were stable in r²SCAN or might become so, with any other spin that lay lowest in PBEsol but that neither of the two could hold, and the hybrid hasn't tested any other charge. The valence-band top is the perfect cell's highest level, moved by r²SCAN's step from its k-point to the true top, and the gap of 4.0 eV is HSE06's by our DFT code. These values leave out spin–orbit coupling, which hardly changes the ground state's gap.", "The study in r²SCAN has these doubts. At a charge of +3, but for the move of the valence-band top to HSE06's, holes are bound hardly more deeply than in the perfect crystal, if at all, and may lie on the host. So that charge isn't counted. Whether a charge more positive than +2 is stable isn't known, since that turns on an energy that this method can't give. The hybrid ran only on its structures, so a level beside a charge of +3 isn't settled here either.", "A carrier is widely spread in the hybrid. In so small a cell its exchange with itself and the size correction then make its level too deep, so that isn't settled.", "As the Fermi level rises through the gap, the defect's charge goes from +2 to +1, then 0. (+2/+1) lies 2.22 eV above the valence-band top and 1.74 eV below the conduction-band bottom. (+1/0) isn't settled, and came out 3.62 eV above the valence-band top and 0.34 eV below the conduction-band bottom. No negative state was found to be stable in the gap.", "Counting from the valence-band top, the study from r²SCAN's energies, in the same gap, has (+3/+2) at 0.18 eV; (+2/+1) at 2.02 eV; (+1/0) at 3.87 eV. Not all of that study's levels are settled.", "At a charge of +1, it has 4 O at 1.80 to 2.15 Å. At a charge of 0, with one unpaired electron and 65% of the atoms' spin on four W, it has 4 O at 1.80 to 2.15 Å. At a charge of +2, with one unpaired electron and 79% of the atoms' spin on one Cu, it has 4 O at 1.84 to 2.02 Å.", "At a charge of 0 a carrier has a wide orbital, which in so small a cell gains up to 0.08 eV too much by exchange with itself, so it may be bound that much less."]}, "run_times": {"this_property": ["Our DFT code, r²SCAN single point (60 atoms, 12 k-points): 30 s on 4 vCPUs (AMD EPYC).", "Our DFT code, HSE06 single point with band energies (60 atoms, 8 k-points, bands at 2 k-points): 3.2 min on 32 vCPUs (AMD EPYC).", "Our DFT code, r²SCAN single point with band energies (60 atoms, 30 k-points, bands at 4 k-points): 20 s on 16 vCPUs (AMD EPYC).", "Our DFT code, r²SCAN DFPT Γ-point phonons, permittivity and Born charges with their ground state (60 atoms, 12 k-points, further k-points of its own for the field's response): 6.3 min on 16 vCPUs (AMD EPYC).", "pydefect, finite-size charge corrections, 16 runs: 2 to 3 s each on 4 vCPUs, summing to 46 s.", "Its runs, timed or not, include those on the perfect crystal, and the semilocal search for the defect's structures."]}}